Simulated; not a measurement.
{"formula": "K2SrCu3F12", "space_group": "R-3m", "property": "Bader charges", "method": {"name": "r²SCAN, with Bader's analysis of the density", "program": "our DFT code", "known_error": "In our tests on over 100 crystals, our DFT code's and VASP's mean charges of an element differed by 0.01 e in the median, and by about 0.3 e at most, in perchlorates, where our DFT code's match a calculation with all the electrons."}, "notes": ["A Bader charge is not an oxidation state: in a salt it's usually smaller, and in an alloy it also counts how the atoms share the space.", "Our own script averages the atoms' charges, and gives any maximum of the density on a bond between two like atoms of a non-metal or metalloid to those atoms.", "Electrons between the atoms, as in an electride, count as an atom's unless the density has a maximum there.", "The remaining notes are on the crystal's structure and ground state.", "A non-collinear magnetic order, of which none was calculated, may be lower.", "Without a U, r²SCAN can turn an insulating oxide or halide with moments into a metal.", "r²SCAN can give a metal moments that are too large, or that the real one lacks, and can choose the wrong order."], "caution": "The crystal's structure or ground state is in some doubt; see the notes after the results.", "structure": {"cell": {"a": 7.354, "c": 16.435}, "sites": [["K", "6c", 0, 0, 0.386], ["Sr", "3a", 0, 0, 0], ["Cu", "9d", 0.5, 0, 0.5], ["F", "18h", 0.126, 0.874, 0.1479], ["F", "18h", 0.1485, 0.8515, 0.7212]], "relaxed_in": "r²SCAN", "starting_structure": "a calculated one from the Alexandria database"}, "values": {"mean_charges_e": {"K": 0.92, "Sr": 1.74, "Cu": 1.66, "F": -0.71}, "mean_basin_volumes_Å3": {"K": 21.7, "Sr": 15.9, "Cu": 7.4, "F": 14.5}}, "ground_state": {"method": "r²SCAN", "program": "our DFT code", "energy_above_hull_meV_per_atom": 1, "magnetic_order": "antiferromagnetic", "kind_of_order_is_decided_in_this_method": false}, "notes_on_the_results": {"notes": ["The remaining notes are on the crystal's structure and ground state.", "The magnetic order is undecided, since the lowest states are too close to rank with confidence.", "In its magnetic order, a distortion strains the crystal by up to 1.6% and shifts atoms by up to 0.09 Å, which is averaged out in the structure that is given.", "The ground state's Fermi level lies about 0.4 eV above a gap of about 0.4 eV, with 2 electrons between them for every 36 atoms."]}, "run_times": {"this_property": ["Our DFT code, r²SCAN single point with Bader charges (36 atoms, 242 k-points, spin-polarised): 3.3 min on 16 vCPUs (Intel Xeon)."]}}